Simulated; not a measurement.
{"material": "Pd(001) on SiO₂(001) (α-cristobalite structure)", "family": "metal films on oxides and halides", "design": {"metal": "Pd(001)", "substrate": "cristobalite-SiO2(001)"}, "interface": "Pd(001) on SiO₂(001) (α-cristobalite structure)", "metal_structure": "fcc", "model": "A clean film on a clean face, at 0 K. It is strained to a common cell with at least six of its atoms to a layer, and never to a smaller one or a multiple of that, even where the two lattices match, so it usually meets the face at many different sites. The work of adhesion is the work to part them, or twice the metal's surface energy if that is less. The contact angle follows from it by the Young–Dupré equation.", "method": "r²SCAN+rVV10 with PAW, in the DFT code. The learned potential PET-MAD searched for the face's reconstruction and the film's placing, and DFT relaxed the lowest that it found, with the ceramic's lower half held and the film's outer layers rigid. There is no dipole correction. The film was laid on two reconstructions. The first is from a search of the face's smallest cell, and the second is the lowest that fits this cell from further searches, of larger cells too. The work is counted from the more stable interface, which is the second, to the lower of the two bare slabs and of the two free films. The structures, the distances and the work before the sides relax are that interface's. The ceramic's surface energy is that of the lowest reconstruction that PET-MAD found in short searches of the face's smallest cell and of larger ones, by r²SCAN+rVV10, with its own PAW datasets and a smooth cutoff centred on 540 eV. It was relaxed on the slab's top, and the underside's share was taken off, so that the value is for a slab with it on both faces. A longer search might lower it. Each material's crystal, the ceramic's surface energy and the metal's were calculated once beforehand, and aren't among this design's timed runs. The crystals are from the DFT code, and a surface energy whose method isn't given above is from the DFT code.", "check_against_measurements": {"summary": "The work of adhesion was compared with published wetting, mostly read at second hand (Harding 1970, Ogino 1973, Li 1992, Gladkikh 2015, and others). Nearly all is of liquid drops, whose works were divided by 0.78, the median ratio of the liquids' measured tensions to the calculated surface energies. On 46 pairs, changes were 0.73 J/m² off, against 0.84 for predicting none, but changes of substrate alone were no better than predicting none, and Fe, Co and Ni on silica came out about 1 J/m² too low. So the least change is supported only for a change of metal. A single contact angle, fitted to all pairs, does better, at 0.60. Pairs that reacted in the laboratory were left out, though some are allowed here, such as Ti on MgO. The angle was not scored, and the height and the barrier are unchecked. Three pairs that were found later, on Y₂O₃ and BaTiO₃, were missed by 0.4 to 0.6 J/m², and leave those figures nearly as they are. Only 16 of the listed crystals were compared, so the rest are unchecked, as are films of Sb, Bi and compounds.", "properties": {"work of adhesion": {"bar": "missed, with an error in a change of 0.73 J/m² where at most 0.45 was allowed, and 73% of signs right where 80% were needed", "least_change_taken_as_resolved": "0.8 J/m²"}}, "failed": {"a work of adhesion's change between two substrates": "an error in a change of 0.68 J/m², against a bar of 0.45 and 0.60 for predicting no change"}}, "caution": "Some of these results are doubtful; see the notes after them.", "work_of_adhesion_J_per_m2": 0.31, "work_to_part_J_per_m2": 0.31, "work_to_part_before_sides_relax_J_per_m2": 0.33, "work_to_part_by_PET_MAD_J_per_m2": 0.14, "given_back_as_sides_relax_J_per_m2": {"film": 0.0, "ceramic": 0.01}, "contact_angle_degrees": 148, "metal_surface_energy_J_per_m2": 2.1, "ceramic_surface_energy_mean_of_both_faces_J_per_m2": 0.92, "first_layer_above_highest_ceramic_atom_angstrom": 2.18, "first_layer_to_nearest_ceramic_atom": {"Pd–O": {"least_angstrom": 2.32, "mean_angstrom": 3.38, "film_atoms": 13, "film_atoms_near_the_least": 2, "near_means_within_angstrom": 0.35}, "Pd–Si": {"least_angstrom": 3.53, "mean_angstrom": 4.03, "film_atoms": 13, "film_atoms_near_the_least": 6, "near_means_within_angstrom": 0.35}}, "in_the_top_angstrom_of_a_cell_of_the_bare_face": "2 O, over the 4 cells that the film spans, for the reconstruction under the film", "area_angstrom2": 95.9, "film_principal_strains": [-0.0129, -0.0129], "angle_as_laid_between_film_shortest_in_plane_bond_and_face_shortest_repeat_degrees": 33.7, "k_mesh": [3, 3, 1], "electron_barrier_with_HSE06_edges_eV": 2.66, "ceramic_HSE06_gap_on_its_mesh_eV": 7.63, "barrier_range_over_the_middle_atoms_eV": 0.35, "barrier_definition": "The bulk's HSE06 conduction edge, lined up on the electrostatic potential at the slab's middle atoms, less the slab's r²SCAN+rVV10 Fermi level. The range is the span of those atoms' line-ups. That span is between single sites of a thin, relaxed slab, and isn't the mean's error. In 173 test designs the innermost atoms alone moved the mean by at most about 0.25 eV.", "crystals": ["SiO₂ is indexed in P41212, with a = 4.897 Å, c = 6.746 Å, as DFT relaxed it. It started from the Crystallography Open Database's entry 9009686, which PET-MAD relaxed first."], "structure_relaxed_by_PET_MAD": {"cell_angstrom": [[9.794, 0.0, 0.0], [0.0, 9.794, 0.0], [0.0, 0.0, 32.189]], "elements": ["O", "O", "O", "O", "Si", "Si", "Si", "Si", "O", "O", "O", "O", "O", "O", "O", "O", "Si", "Si", "Si", "Si", "O", "O", "O", "O", "O", "O", "O", "O", "Si", "Si", "Si", "Si", "O", "O", "O", "O", "O", "O", "O", "O", "Si", "Si", "Si", "Si", "O", "O", "O", "O", "O", "O", "O", "O", "Si", "Si", "Si", "Si", "O", "O", "O", "O", "O", "O", "O", "O", "Si", "Si", "Si", "Si", "O", "O", "O", "O", "O", "O", "O", "O", "Si", "Si", "Si", "Si", "O", "O", "O", "O", "O", "O", "O", "O", "Si", "Si", "Si", "Si", "O", "O", "O", "O", "Pd", "Pd", "Pd", "Pd", "Pd", "Pd", "Pd", "Pd", "Pd", "Pd", "Pd", "Pd", "Pd", "Pd", "Pd", "Pd", "Pd", "Pd", "Pd", "Pd", "Pd", "Pd", "Pd", "Pd", "Pd", "Pd", "Pd", "Pd", "Pd", "Pd", "Pd", "Pd", "Pd", "Pd", "Pd", "Pd", "Pd", "Pd", "Pd", "Pd", "Pd", "Pd", "Pd", "Pd", "Pd", "Pd", "Pd", "Pd", "Pd", "Pd", "Pd", "Pd"], "positions_angstrom": [[1.147, 1.602, 5.5], [1.147, 6.499, 5.5], [6.044, 1.602, 5.5], [6.044, 6.499, 5.5], [1.541, 2.886, 6.191], [1.541, 7.783, 6.191], [6.438, 2.886, 6.191], [6.438, 7.783, 6.191], [3.012, 3.51, 6.319], [3.012, 8.407, 6.319], [7.909, 3.51, 6.319], [7.909, 8.407, 6.319], [0.602, 3.776, 7.143], [0.602, 8.673, 7.143], [5.498, 3.776, 7.143], [5.498, 8.673, 7.143], [3.949, 3.969, 7.555], [3.949, 8.866, 7.555], [8.846, 3.969, 7.555], [8.846, 8.866, 7.555], [3.718, 0.605, 7.981], [3.718, 5.502, 7.981], [8.615, 0.605, 7.981], [8.615, 5.502, 7.981], [3.603, 3.058, 8.854], [3.603, 7.955, 8.854], [8.5, 3.058, 8.854], [8.5, 7.955, 8.854], [3.369, 1.516, 9.265], [3.369, 6.412, 9.265], [8.266, 1.516, 9.265], [8.266, 6.412, 9.265], [1.819, 1.313, 9.672], [1.819, 6.21, 9.672], [6.716, 1.313, 9.672], [6.716, 6.21, 9.672], [4.269, 1.137, 10.552], [4.269, 6.034, 10.552], [9.166, 1.137, 10.552], [9.166, 6.034, 10.552], [0.919, 0.921, 10.955], [0.919, 5.818, 10.955], [5.816, 0.921, 10.955], [5.816, 5.818, 10.955], [1.147, 4.272, 11.356], [1.147, 9.169, 11.356], [6.044, 4.272, 11.356], [6.044, 9.169, 11.356], [1.252, 1.814, 12.261], [1.291, 6.726, 12.241], [6.212, 1.837, 12.235], [6.14, 6.714, 12.263], [1.438, 3.367, 12.64], [1.419, 8.27, 12.69], [6.348, 3.38, 12.694], [6.326, 8.267, 12.646], [2.954, 3.644, 13.068], [2.884, 8.484, 13.356], [7.798, 3.6, 13.404], [7.83, 8.531, 13.113], [0.537, 3.771, 13.901], [0.387, 8.601, 13.877], [5.306, 3.721, 13.868], [5.408, 8.695, 13.888], [3.81, 3.931, 14.381], [3.946, 8.799, 14.521], [8.883, 3.849, 14.575], [8.691, 8.762, 14.437], [3.748, 0.497, 15.101], [3.595, 5.43, 14.956], [8.458, 0.434, 15.081], [8.751, 5.307, 15.256], [3.34, 2.986, 15.615], [3.966, 7.824, 15.82], [8.922, 2.824, 15.834], [8.219, 7.768, 15.632], [3.554, 1.549, 16.289], [3.693, 6.317, 16.29], [8.591, 1.359, 16.385], [8.49, 6.389, 16.404], [2.352, 1.126, 17.276], [2.373, 6.33, 17.226], [7.282, 1.455, 17.333], [7.306, 5.929, 17.402], [4.765, 1.646, 17.353], [4.764, 5.74, 17.349], [9.635, 0.778, 17.477], [9.665, 6.623, 17.496], [1.236, 9.807, 17.427], [1.244, 7.426, 17.434], [6.098, 2.509, 17.407], [6.105, 4.893, 17.425], [1.427, 8.622, 18.606], [1.243, 8.619, 16.29], [6.213, 3.712, 16.282], [6.096, 3.691, 18.602], [17.396, 1.946, 20.773], [11.378, 2.727, 20.759], [9.114, 4.208, 20.791], [15.087, 3.48, 20.731], [12.842, 5.009, 20.748], [10.582, 6.46, 20.785], [8.346, 8.003, 20.782], [16.672, 5.747, 20.782], [14.414, 7.21, 20.748], [12.158, 8.723, 20.724], [9.854, 0.481, 20.772], [15.877, 9.491, 20.76], [13.622, 1.205, 20.73], [7.968, 0.08, 22.752], [11.75, 0.842, 22.74], [9.486, 2.336, 22.752], [15.499, 1.577, 22.741], [13.272, 3.098, 22.721], [11.0, 4.593, 22.756], [8.728, 6.106, 22.764], [17.008, 3.839, 22.748], [14.753, 5.356, 22.745], [12.495, 6.858, 22.744], [10.24, 8.374, 22.746], [16.251, 7.618, 22.753], [13.976, 9.114, 22.718], [17.39, 1.962, 24.743], [11.363, 2.715, 24.743], [9.103, 4.222, 24.743], [15.13, 3.468, 24.743], [12.87, 4.975, 24.743], [10.61, 6.482, 24.743], [8.35, 7.989, 24.743], [16.637, 5.728, 24.743], [14.377, 7.235, 24.743], [12.116, 8.742, 24.743], [9.856, 0.455, 24.743], [15.883, 9.495, 24.743], [13.623, 1.208, 24.743], [7.973, 0.078, 26.689], [11.74, 0.832, 26.689], [9.48, 2.338, 26.689], [15.507, 1.585, 26.689], [13.246, 3.092, 26.689], [10.986, 4.598, 26.689], [8.726, 6.105, 26.689], [17.013, 3.845, 26.689], [14.753, 5.352, 26.689], [12.493, 6.859, 26.689], [10.233, 8.365, 26.689], [16.26, 7.612, 26.689], [14.0, 9.119, 26.689]]}, "structure_relaxed_by_DFT": {"cell_angstrom": [[9.794, 0.0, 0.0], [0.0, 9.794, 0.0], [0.0, 0.0, 32.189]], "elements": ["O", "O", "O", "O", "Si", "Si", "Si", "Si", "O", "O", "O", "O", "O", "O", "O", "O", "Si", "Si", "Si", "Si", "O", "O", "O", "O", "O", "O", "O", "O", "Si", "Si", "Si", "Si", "O", "O", "O", "O", "O", "O", "O", "O", "Si", "Si", "Si", "Si", "O", "O", "O", "O", "O", "O", "O", "O", "Si", "Si", "Si", "Si", "O", "O", "O", "O", "O", "O", "O", "O", "Si", "Si", "Si", "Si", "O", "O", "O", "O", "O", "O", "O", "O", "Si", "Si", "Si", "Si", "O", "O", "O", "O", "O", "O", "O", "O", "Si", "Si", "Si", "Si", "O", "O", "O", "O", "Pd", "Pd", "Pd", "Pd", "Pd", "Pd", "Pd", "Pd", "Pd", "Pd", "Pd", "Pd", "Pd", "Pd", "Pd", "Pd", "Pd", "Pd", "Pd", "Pd", "Pd", "Pd", "Pd", "Pd", "Pd", "Pd", "Pd", "Pd", "Pd", "Pd", "Pd", "Pd", "Pd", "Pd", "Pd", "Pd", "Pd", "Pd", "Pd", "Pd", "Pd", "Pd", "Pd", "Pd", "Pd", "Pd", "Pd", "Pd", "Pd", "Pd", "Pd", "Pd"], "positions_angstrom": [[1.147, 1.602, 5.5], [1.147, 6.499, 5.5], [6.044, 1.602, 5.5], [6.044, 6.499, 5.5], [1.541, 2.886, 6.191], [1.541, 7.783, 6.191], [6.438, 2.886, 6.191], [6.438, 7.783, 6.191], [3.012, 3.51, 6.319], [3.012, 8.407, 6.319], [7.909, 3.51, 6.319], [7.909, 8.407, 6.319], [0.602, 3.776, 7.143], [0.602, 8.673, 7.143], [5.498, 3.776, 7.143], [5.498, 8.673, 7.143], [3.949, 3.969, 7.555], [3.949, 8.866, 7.555], [8.846, 3.969, 7.555], [8.846, 8.866, 7.555], [3.718, 0.605, 7.981], [3.718, 5.502, 7.981], [8.615, 0.605, 7.981], [8.615, 5.502, 7.981], [3.603, 3.058, 8.854], [3.603, 7.955, 8.854], [8.5, 3.058, 8.854], [8.5, 7.955, 8.854], [3.369, 1.516, 9.265], [3.369, 6.412, 9.265], [8.266, 1.516, 9.265], [8.266, 6.412, 9.265], [1.819, 1.313, 9.672], [1.819, 6.21, 9.672], [6.716, 1.313, 9.672], [6.716, 6.21, 9.672], [4.269, 1.137, 10.552], [4.269, 6.034, 10.552], [9.166, 1.137, 10.552], [9.166, 6.034, 10.552], [0.919, 0.921, 10.955], [0.919, 5.818, 10.955], [5.816, 0.921, 10.955], [5.816, 5.818, 10.955], [1.147, 4.272, 11.356], [1.147, 9.169, 11.356], [6.044, 4.272, 11.356], [6.044, 9.169, 11.356], [1.255, 1.816, 12.255], [1.297, 6.725, 12.236], [6.217, 1.837, 12.23], [6.15, 6.717, 12.255], [1.452, 3.369, 12.642], [1.43, 8.27, 12.69], [6.361, 3.381, 12.694], [6.341, 8.27, 12.648], [2.976, 3.638, 13.036], [2.904, 8.487, 13.322], [7.821, 3.6, 13.375], [7.851, 8.536, 13.088], [0.554, 3.781, 13.898], [0.397, 8.607, 13.864], [5.319, 3.732, 13.857], [5.423, 8.696, 13.886], [3.818, 3.944, 14.362], [3.951, 8.812, 14.507], [8.891, 3.858, 14.57], [8.699, 8.772, 14.429], [3.746, 0.522, 15.044], [3.598, 5.454, 14.899], [8.462, 0.451, 15.047], [8.744, 5.323, 15.217], [3.331, 3.001, 15.582], [3.947, 7.837, 15.797], [8.923, 2.828, 15.814], [8.204, 7.772, 15.6], [3.542, 1.558, 16.255], [3.676, 6.321, 16.257], [8.585, 1.362, 16.373], [8.474, 6.395, 16.385], [2.321, 1.126, 17.196], [2.333, 6.308, 17.143], [7.261, 1.448, 17.283], [7.273, 5.932, 17.344], [4.757, 1.634, 17.301], [4.743, 5.73, 17.296], [9.622, 0.768, 17.448], [9.647, 6.62, 17.464], [1.225, 9.796, 17.412], [1.23, 7.42, 17.416], [6.084, 2.506, 17.395], [6.083, 4.885, 17.411], [1.449, 8.615, 18.571], [1.208, 8.613, 16.263], [6.2, 3.706, 16.259], [6.073, 3.688, 18.577], [17.391, 1.947, 20.78], [11.366, 2.718, 20.749], [9.102, 4.21, 20.765], [15.09, 3.474, 20.748], [12.844, 4.996, 20.749], [10.583, 6.46, 20.781], [8.344, 7.999, 20.764], [16.658, 5.748, 20.785], [14.397, 7.215, 20.748], [12.145, 8.727, 20.739], [9.844, 0.474, 20.781], [15.875, 9.492, 20.75], [13.617, 1.204, 20.75], [7.964, 0.075, 22.738], [11.743, 0.834, 22.727], [9.481, 2.34, 22.738], [15.495, 1.579, 22.729], [13.256, 3.096, 22.718], [10.989, 4.591, 22.736], [8.724, 6.104, 22.743], [17.006, 3.841, 22.729], [14.746, 5.353, 22.731], [12.492, 6.858, 22.73], [10.234, 8.368, 22.727], [16.252, 7.618, 22.736], [13.982, 9.111, 22.716], [17.387, 1.96, 24.708], [11.36, 2.714, 24.708], [9.1, 4.221, 24.708], [15.126, 3.467, 24.708], [12.866, 4.974, 24.708], [10.606, 6.481, 24.708], [8.346, 7.988, 24.708], [16.633, 5.727, 24.708], [14.373, 7.234, 24.708], [12.113, 8.741, 24.708], [9.853, 0.454, 24.708], [15.88, 9.494, 24.708], [13.62, 1.207, 24.708], [7.969, 0.077, 26.654], [11.736, 0.83, 26.654], [9.476, 2.337, 26.654], [15.503, 1.584, 26.654], [13.243, 3.09, 26.654], [10.983, 4.597, 26.654], [8.723, 6.104, 26.654], [17.01, 3.844, 26.654], [14.75, 5.351, 26.654], [12.49, 6.857, 26.654], [10.23, 8.364, 26.654], [16.257, 7.611, 26.654], [13.996, 9.118, 26.654]]}, "notes_on_the_results": {"warnings": ["The interface on the other reconstruction lies within 0.1 J/m² of this one, which is too near to tell which would form. It has a height of 1.50 Å. It has a barrier of 3.90 eV.", "The face's reconstructions come from short searches, so the film or the bare face may prefer yet another."]}, "run_times": ["search of a film's placings with PET-MAD (148 atoms): 140 s on 16 vCPUs (Intel Xeon).", "r²SCAN+rVV10 relaxation of a slab, 7 runs (52 to 148 atoms): 41 to 1,228 s each on 16 vCPUs (AMD EPYC, Intel Xeon).", "r²SCAN+rVV10 single point of a bare slab, 2 runs (96 atoms): 40 to 50 s each on 16 vCPUs (AMD EPYC, Intel Xeon).", "r²SCAN+rVV10 single point of a bare film in the DFT code, 2 runs (52 atoms): 98 to 185 s each on 16 vCPUs (Intel Xeon).", "r²SCAN+rVV10 single point of a joined cell, 2 runs (148 atoms): 147 to 155 s each on 16 vCPUs (AMD EPYC, Intel Xeon).", "r²SCAN+rVV10 single point of a crystal (12 atoms): 40 s on 16 vCPUs (Intel Xeon).", "HSE06 single point of a crystal (12 atoms): 16 s on 16 vCPUs (Intel Xeon).", "search of a film's placings with PET-MAD (148 atoms): 98 s on 16 vCPUs (AMD EPYC).", "r²SCAN+rVV10 relaxation of a joined cell (148 atoms): 1,087 s on 16 vCPUs (Intel Xeon).", "r²SCAN+rVV10 relaxation of a bare slab, 2 runs (96 atoms): 118 to 152 s each on 16 vCPUs (AMD EPYC, Intel Xeon).", "r²SCAN+rVV10 relaxation of a bare film in the DFT code, 2 runs (52 atoms): 109 to 277 s each on 16 vCPUs (Intel Xeon)."]}